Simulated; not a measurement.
{"series": "SiHCl3* → SiCl3* + H* on CoSi₂(111)", "what_changes": "the layer that covers the face", "about": "These values are gathered from the members' own records, and the series may have further members that aren't given here. A pair of members is compared in the methods that have both. The methods disagree on it if two put it in opposite orders, each by more than any stated margin, and it's otherwise too close to tell if one is within that margin. Signs are counted likewise. A percentage is null where the mean size is within the margin. Agreement between methods doesn't show that they're right.", "quantities": [{"quantity": "the top above the free molecule, in eV", "methods_and_checks": ["Plane-wave PAW DFT. rev-vdW-DF2 made the structures and vibrations, from starts that learned potentials proposed, and r²SCAN+rVV10, optB88-vdW and RPBE are single points on those structures. optB88-vdW is close kin to rev-vdW-DF2, so their agreement shows little. RPBE has no dispersion, so it binds large fragments too weakly, to the slab and to each other. A star marks what is adsorbed. Energies are electronic, with no zero-point energy unless they say so. PET-MAD ran with D3 dispersion. A covered cell keeps its whole layer, and no barrier to getting through that is counted. Against 15 barriers of small molecules on Ru, Rh, Ir and NiAl, derived from measurements (three are those of functionals that match molecular beams, one of them RPBE), the mean absolute error was 0.41 eV (46% of the mean size) in rev-vdW-DF2, 0.50 (55%) in r²SCAN+rVV10, 0.35 (39%) in optB88-vdW and 0.16 (18%) in RPBE. On average rev-vdW-DF2 put the 7 from the gas 0.56 eV (77%) too low, the 5 splittings on the surface 0.29 eV (31%) too low and the 3 recombinations 0.28 eV (22%) too high. In rev-vdW-DF2, 29 differences between them of over 0.2 eV (0.87 on average) were 58% off, and 86% had the right sign. So rev-vdW-DF2 missed our pass mark (0.2 eV and 25%, with differences under 50% off and 85% right in sign). RPBE met it. Trends between faces are barely tested. No measured case had a halogen, a precursor or a large ligand, or was on Mo or a silicide. That check is of clean faces. Among spectators only two values were checked, water's binding among O on Ru and CO's barrier to burning among O on Rh (with 0.44 of a layer, against the measured 0.5), and the mean absolute error was 0.18 eV (20% of the mean size) in rev-vdW-DF2, 0.33 (37%) in r²SCAN+rVV10, 0.18 (21%) in optB88-vdW and 0.27 (30%) in RPBE. These are too few for a pass."], "members": [{"member": "none", "rev-vdW-DF2": 0.21, "r²SCAN+rVV10": 0.14, "optB88-vdW": 0.2, "RPBE": 0.95}, {"member": "iPr-dad*, 1 in the cell, or 0.7 a nm² (iPr-dad is 1,4-diisopropyl-1,4-diazabutadiene, C8H16N2)", "note": "The reactants are still whole on both sides of this saddle, so it only changes how they're bound. ", "rev-vdW-DF2": -0.01, "r²SCAN+rVV10": -0.18, "optB88-vdW": -0.06, "RPBE": 0.94}, {"member": "iPr-amd*, 2 in the cell, or 1.3 a nm² (iPr-amd is N,N'-diisopropylacetamidinate, C8H17N2)", "rev-vdW-DF2": 0.39, "r²SCAN+rVV10": 0.35, "optB88-vdW": 0.33, "RPBE": 2.08}, {"member": "PF3*, 2 in the cell, or 1.8 a nm²", "note": "The reactants are still whole on both sides of this saddle, so it only changes how they're bound. ", "rev-vdW-DF2": 0.17, "r²SCAN+rVV10": 0.0, "optB88-vdW": 0.12, "RPBE": 1.05}, {"member": "CO*, 4 in the cell, or 3.6 a nm²", "rev-vdW-DF2": 0.43, "r²SCAN+rVV10": 0.44, "optB88-vdW": 0.35, "RPBE": 1.3}, {"member": "Co*, 6 in the cell, or 5.4 a nm²", "note": "On the lowest proposed path DFT couldn't converge this step's saddle, so the barrier is only an estimate, which may be too high or too low. Its own record lists doubts.", "r²SCAN+rVV10": -1.06, "optB88-vdW": -1.11, "RPBE": 0.18}, {"member": "Cl*, 10 in the cell, or 9.0 a nm²", "note": "Its own record lists doubts. ", "rev-vdW-DF2": 2.37, "r²SCAN+rVV10": 2.57, "optB88-vdW": 2.3, "RPBE": 4.48}, {"member": "Si*, 18 in the cell, or 16.1 a nm²", "rev-vdW-DF2": 0.26, "r²SCAN+rVV10": 0.25, "optB88-vdW": 0.23, "RPBE": 1.06}]}]}